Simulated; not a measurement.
{"formula": "AgF2", "space_group": "I4/mcm", "property": "refractive index and optical absorption", "method": {"name": "r²SCAN by independent particles, moved to HSE06's gap, without excitons, local fields, phonons or spin–orbit coupling", "program": "dft", "known_error": "In our tests on 54 crystals with direct gaps over 1.2 eV, it missed the refractive index measured below the gap by 3% on average, while Abbe numbers were about a quarter too high, and absorption near the edge was often only half the measured."}, "notes": ["The onsets share the error of HSE06's gap. In our one test on a compound with trivalent Cu, Ag or Au, the mixed-valent AgO, HSE06's gap was a few tenths of an eV narrower than the measured one, though it often overstates other metals' gaps between d levels."], "caution": "Some of these results are doubtful; see the notes after them.", "values": {"refractive_index_at_long_wavelengths": 2.9, "electronic_permittivity": 8.42, "refractive_index_at_589_nm": 2.39, "refractive_index_at_589_nm_by_polarisation": {"across c": 2.35, "along c": 2.51}, "birefringence_at_long_wavelengths": 0.622, "birefringence_at_589_nm": 0.161, "abbe_number": null, "onset_of_direct_absorption_at_1_per_μm_eV": 1.09, "onset_above_band_gap_eV": 0.09, "onset_of_direct_absorption_at_10_per_μm_eV": 1.38, "direct_absorption_at_589_nm_per_μm": 79, "efficiency_of_an_ideal_solar_cell_0.5_μm_thick_by_direct_absorption_percent": 28.8}, "structure": {"cell": {"a": 5.533, "c": 10.828}, "sites": [["Ag", "4a", 0, 0, 0.25], ["Ag", "4d", 0, 0.5, 0], ["F", "16l", 0.1808, 0.6808, 0.1269]], "relaxed_in": "r²SCAN", "starting_structure": "a calculated one from the Alexandria database"}, "ground_state": {"method": "r²SCAN", "program": "dft", "energy_above_hull_meV_per_atom": 23, "magnetic_order": "none"}, "notes_on_the_results": {"notes": ["Every transition is moved up by 0.81 eV, which makes the least direct gap 1.08 eV, as in HSE06. The band gap in HSE06 is 1.00 eV, and without phonons nothing is absorbed between the two.", "The transition across r²SCAN's least direct gap, at Γ, is forbidden or nearly so: its Kane energy 2|p|²/m is under 0.01 eV. No transition at that point up to 3.0 eV higher has a mean Kane energy of 1 eV.", "The polarisations' onsets lie close together: their spread, from where one reaches 1 per μm to where all do, is 0.05 eV.", "Up to 8 eV, the mean ε₂, smoothed by 0.1 eV, has peaks of 18 at 2.0 eV, 0.58 at 3.3 eV, 0.74 at 3.9 eV and 4.1 at 5.6 eV.", "Light of 589 nm lies above the direct gap, so the index there is the real part of a complex one, which we haven't tested and which can change fast with the wavelength. The mean index doesn't rise from 656 nm to 486, where it is 3.17 and 0.42, so it has no Abbe number.", "Sunlight (AM1.5G) offers 48.5 mA/cm² above the band gap of 1.00 eV, of which a film 500 nm thick on a mirror, with no reflection at its front, absorbs 44.4 by direct transitions. With only the radiative loss of a perfect absorber with that gap, a film's efficiency would be 28.8%. That is as uncertain as the absorption near the edge.", "The shift exceeds the gap that it corrects, so the strength of the absorption near the edge is uncertain.", "Spin–orbit coupling, which is left out, narrows the least direct gap by 0.16 eV, and may move the onsets by as much.", "In hindsight, the test on AgO probably shows no error of HSE06's.", "The remaining notes are on the crystal's structure and ground state.", "The crystal lies 23 meV per atom above another structure of this formula, a measured one (COD 1509321) in space group Pbca.", "In r²SCAN, a gap as narrow as this crystal's is often half the real one, or less."]}, "run_times": {"this_property": ["HSE06 single point with band energies (12 atoms, 5×5×5 k-mesh, bands at 5 k-points): 37 s on 16 vCPUs (Intel Xeon).", "HSE06 single point (12 atoms, 5×5×5 k-mesh): 25 s on 16 vCPUs (Intel Xeon).", "r²SCAN single point with independent-particle optics (12 atoms, 200 k-points, 100-point k-mesh for the optics, 103 bands, k·p interpolation between the k-points): 45 s on 4 vCPUs (Intel Xeon).", "r²SCAN single point with independent-particle optics (12 atoms, 200 k-points, 1 k-point for the optics, 15 empty bands): 14 s on 4 vCPUs (Intel Xeon).", "Together these used 20 vCPU-minutes."]}}